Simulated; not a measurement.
{"material": "amorphous SiO₂/largely crystalline HfO₂ with an oxide layer of 50% Pa and 50% Ta, at 3.6×10¹⁴ cations/cm²", "family": "thinner and thicker dipole layers between amorphous silica and largely crystalline hafnia", "design": {"dopant": "Ta", "codopant": "Pa", "share": 50, "cations": 4}, "added_cations_1e14_per_cm2": {"Pa": 1.81, "Ta": 1.81}, "method": "Learned potentials made this structure. NEP89 quenched the two films, and PET-MAD relaxed them, and then, with every mass set to 25 u, melted the middle of the stack at 5000 K, held it at 3200 K for 4.5 ps, cooled it to 1400 K in 9 ps and then to 100 K, and relaxed it. r²SCAN at 500 eV (PAW, Γ point, dipole correction) then relaxed it for up to 12 steps, towards 0.12 eV/Å. Atoms tagged 0 stayed where the potentials put them, and those tagged 2 moved as one body. The undoped stacks' and crystalline oxides' values were calculated beforehand in the DFT code, with the same PAW files. A threshold shift is the vacuum step of a blank, which is the same stack with a layer of HfO₂, less this stack's. The blank's layer has as many cations as this one. What HSE06 adds to the blank is taken from a blank with eight. No cell was tested for whether bonds still join the silica to the hafnia.", "check_against_measurements": "At this dose the method failed its check. With La, Al and Y, mean shifts from the blank were 0.165 V off, where predicting no shift gives 0.166, though the three came out in the measured order. From the stack with no layer, which wasn't the check's zero, they were 0.05 V off. The measured values were interpolated or scaled from other doses, and the other elements and quantities are unchecked at this one. No measured shift was compared for Pa. Measured with Ta alone, in other stacks: about +0.1 V from a cap of unknown dose (Sato et al., VLSI Symposium 2008).", "limits": "There is no silicon channel, gate metal or fixed charge, and the layer was put at the interface by hand. The potentials have no explicit long-range electrostatics. PET-MAD's energies favour large dipoles more than r²SCAN's do, so it probably exaggerates differences between layers. The slab's free faces can set its gap. The melt's height is fixed by an assumed volume for each oxide, which the added thickness mostly repeats.", "note": "This is one small glass. Its step scatters from glass to glass by 0.6 to 1.2 V, depending on the layer, so only the mean of many is a prediction. A state's shares are as the DFT code divides it among the atoms, and another division would give other shares.", "zero_of_the_shifts": "The blank only adds HfO₂ to HfO₂, which should shift nothing, yet its vacuum step lies 0.21 ± 0.05 V from that of the stack with no layer, for an unknown cause. So the zero of these shifts is unsure by about that much, and those from the blank were mostly more negative than the measured ones.", "threshold_shift_of_all_cells_V": {"mean": -0.216, "standard_error": 0.064, "cells": 125, "mean_from_the_stack_with_no_layer": -0.003}, "r2SCAN": {"vacuum_step_hafnia_less_silica_eV": 0.09, "slab_gap_eV": 3.167, "highest_filled_state_shares": {"Si": 0.0, "O": 0.95, "Hf": 0.05, "Pa": 0.0, "Ta": 0.0}, "lowest_empty_state_shares": {"Si": 0.0, "O": 0.11, "Hf": 0.01, "Pa": 0.88, "Ta": 0.0}, "threshold_shift_V": -0.589, "largest_force_left_eV_per_angstrom": 0.119, "dopants": {"Pa": {"effective_coordination_number": 4.95, "oxygen_bond_angstrom": 2.16, "share_of_its_oxygens_on_Si": 0.18, "share_of_its_oxygens_on_Hf": 0.82}, "Ta": {"effective_coordination_number": 5.18, "oxygen_bond_angstrom": 1.952, "share_of_its_oxygens_on_Si": 0.4, "share_of_its_oxygens_on_Hf": 0.7}}, "Si_O_Si_bridges": 42, "oxygens_on_one_Si": 12, "O_O_bonds": 0}, "structure_from_the_learned_potentials": {"cell_angstrom": [10.5, 10.5, 29.0], "elements": "Si O O Si Si Si Si O O Si Si O Si O O O O O O Si O O Si O O O O Si O Si O Si O O O O O O Si O O O Si O Si O Si Si O Si O Si Si O O Si O O O O O O O Si O Si O O O O O O O O O O Hf O O O O O O Hf Hf O Hf Hf Hf Hf O Hf O O Hf Hf Hf O O O O O O Hf Hf O O O O O O O Hf O O Hf O O O O O Hf O Hf O O O O O O O Hf O Hf O Hf Hf O O O Hf O Hf Hf Pa Ta O O O O Pa O O O O Ta O O", "tags": "11100111110010101000110110011010100010101011100001110010100110110111010111121121121111111211121121112122112111212211122121112212122112112111221111111111111111", "positions_angstrom": [[9.796, 9.269, 13.636], [2.767, 5.728, 9.751], [4.264, 9.658, 9.78], [3.596, 3.694, 6.595], [5.059, 10.08, 8.415], [1.083, 5.372, 12.908], [3.764, 4.099, 12.238], [8.046, 3.202, 12.542], [0.725, 9.636, 14.443], [3.098, 9.106, 10.824], [6.963, 6.134, 8.183], [6.933, 4.547, 8.473], [9.078, 10.038, 10.962], [4.485, 0.013, 5.205], [7.218, 0.07, 17.519], [4.47, 0.942, 7.719], [2.423, 10.362, 11.611], [0.477, 1.61, 7.862], [4.698, 9.013, 7.267], [1.615, 8.083, 7.054], [6.528, 2.764, 10.546], [0.088, 6.189, 9.262], [4.222, 6.594, 6.548], [10.143, 4.569, 12.742], [6.698, 3.868, 17.799], [10.227, 4.294, 7.204], [6.672, 10.283, 8.582], [4.759, 7.088, 12.672], [5.95, 10.499, 15.096], [5.058, 1.201, 6.202], [0.161, 1.701, 13.547], [3.952, 9.093, 5.804], [9.926, 10.411, 9.658], [4.401, 7.62, 5.267], [2.312, 8.982, 5.845], [0.42, 6.954, 6.982], [1.076, 6.421, 11.684], [8.428, 6.353, 7.48], [2.998, 4.155, 9.402], [5.656, 6.439, 7.29], [10.175, 9.817, 12.154], [4.059, 3.789, 8.143], [7.141, 1.967, 11.84], [3.661, 3.487, 10.721], [7.546, 3.385, 9.418], [4.502, 2.638, 5.751], [7.608, 0.792, 7.683], [0.862, 3.185, 7.679], [8.03, 2.126, 8.554], [7.407, 7.268, 11.081], [3.738, 8.135, 11.967], [1.443, 6.62, 10.118], [9.959, 5.845, 7.721], [2.048, 3.235, 6.579], [8.169, 5.967, 11.697], [10.395, 0.1, 8.116], [6.866, 6.944, 9.581], [1.39, 3.783, 9.106], [3.802, 5.15, 5.947], [6.172, 1.336, 12.923], [8.122, 0.787, 11.317], [8.996, 0.065, 7.254], [1.473, 6.082, 14.324], [8.815, 4.498, 11.794], [0.916, 9.347, 7.855], [2.051, 2.729, 15.83], [8.849, 3.964, 10.245], [8.297, 8.615, 10.93], [6.688, 1.162, 6.367], [1.979, 8.174, 10.04], [2.917, 7.122, 7.463], [6.215, 7.55, 12.124], [3.757, 10.188, 19.829], [4.78, 2.179, 16.113], [5.145, 5.201, 16.329], [6.681, 0.271, 23.795], [3.383, 6.121, 15.919], [1.636, 6.309, 16.991], [8.611, 6.048, 22.155], [9.472, 1.949, 18.847], [1.131, 9.082, 17.298], [9.875, 4.007, 21.414], [8.054, 4.826, 14.678], [7.863, 2.178, 17.641], [9.99, 7.809, 18.243], [1.727, 1.579, 16.892], [4.59, 8.99, 15.561], [5.302, 6.7, 19.142], [0.156, 2.374, 20.425], [5.208, 5.848, 22.665], [1.233, 3.732, 19.109], [5.487, 2.363, 20.897], [8.514, 10.112, 14.156], [3.521, 9.439, 22.623], [2.844, 8.707, 18.602], [10.291, 5.945, 20.889], [7.547, 7.626, 21.449], [0.664, 3.572, 15.546], [4.102, 5.047, 18.977], [7.404, 2.306, 15.567], [6.593, 4.849, 23.639], [3.692, 10.411, 14.202], [0.313, 7.548, 21.919], [5.441, 9.89, 22.605], [1.768, 0.489, 13.385], [6.293, 8.491, 19.755], [7.355, 2.714, 21.705], [6.16, 6.094, 20.885], [3.985, 2.607, 19.487], [3.622, 7.569, 20.189], [1.933, 2.511, 21.54], [9.034, 7.605, 20.076], [2.685, 0.582, 21.367], [6.006, 7.918, 22.775], [7.066, 6.529, 18.096], [5.734, 10.266, 18.988], [2.882, 3.992, 16.512], [6.326, 0.303, 20.988], [4.567, 4.134, 21.642], [1.107, 8.064, 19.533], [3.454, 6.579, 23.167], [2.85, 4.116, 20.418], [6.257, 1.784, 18.998], [0.281, 0.471, 17.795], [8.49, 9.305, 22.066], [9.834, 0.839, 21.51], [9.249, 8.808, 16.476], [8.846, 2.435, 23.744], [1.262, 0.738, 19.609], [1.782, 5.674, 21.132], [4.401, 1.325, 22.191], [0.425, 4.711, 17.44], [2.214, 4.238, 12.71], [8.123, 0.963, 22.626], [9.765, 7.707, 13.944], [10.149, 9.344, 20.862], [8.247, 4.09, 22.84], [10.076, 5.782, 18.902], [4.077, 7.354, 17.495], [2.727, 8.087, 15.453], [2.404, 7.706, 21.923], [1.4, 9.638, 21.671], [4.744, 3.522, 17.654], [0.686, 7.674, 15.469], [7.504, 5.591, 16.366], [7.689, 9.7, 15.887], [6.572, 8.202, 15.894], [4.554, 3.16, 13.265], [4.678, 7.137, 14.301], [4.456, 5.566, 12.21], [9.221, 2.674, 14.73], [9.566, 9.72, 18.934], [4.397, 9.804, 17.423], [9.422, 1.107, 16.386], [2.666, 2.055, 14.474], [4.826, 1.525, 14.374], [9.088, 3.843, 16.983], [9.751, 6.422, 16.524]]}, "structure_after_r2SCAN": {"cell_angstrom": [10.5, 10.5, 29.0], "elements": "Si O O Si Si Si Si O O Si Si O Si O O O O O O Si O O Si O O O O Si O Si O Si O O O O O O Si O O O Si O Si O Si Si O Si O Si Si O O Si O O O O O O O Si O Si O O O O O O O O O O Hf O O O O O O Hf Hf O Hf Hf Hf Hf O Hf O O Hf Hf Hf O O O O O O Hf Hf O O O O O O O Hf O O Hf O O O O O Hf O Hf O O O O O O O Hf O Hf O Hf Hf O O O Hf O Hf Hf Pa Ta O O O O Pa O O O O Ta O O", "tags": "11100111110010101000110110011010100010101011100001110010100110110111010111121121121111111211121121112122112111212211122121112212122112112111221111111111111111", "positions_angstrom": [[9.746, 9.285, 13.562], [2.766, 5.713, 9.751], [4.262, 9.655, 9.764], [3.596, 3.694, 6.595], [5.059, 10.08, 8.415], [1.065, 5.362, 12.855], [3.788, 4.11, 12.19], [8.013, 3.163, 12.481], [0.642, 9.673, 14.399], [3.079, 9.096, 10.776], [6.963, 6.134, 8.183], [6.933, 4.547, 8.473], [9.058, 10.044, 10.926], [4.485, 0.013, 5.205], [7.076, 0.089, 17.391], [4.47, 0.942, 7.719], [2.382, 10.352, 11.531], [0.477, 1.61, 7.862], [4.698, 9.013, 7.267], [1.615, 8.083, 7.054], [6.493, 2.778, 10.497], [0.086, 6.179, 9.251], [4.222, 6.594, 6.548], [10.13, 4.542, 12.692], [6.602, 3.9, 17.636], [10.227, 4.294, 7.204], [6.672, 10.283, 8.582], [4.747, 7.07, 12.585], [5.839, 10.47, 14.956], [5.058, 1.201, 6.202], [0.065, 1.7, 13.477], [3.952, 9.093, 5.804], [9.923, 10.418, 9.643], [4.401, 7.62, 5.267], [2.312, 8.982, 5.845], [0.42, 6.954, 6.982], [1.047, 6.437, 11.656], [8.428, 6.353, 7.48], [2.998, 4.141, 9.401], [5.656, 6.439, 7.29], [10.176, 9.859, 12.102], [4.059, 3.789, 8.143], [7.081, 1.941, 11.771], [3.664, 3.443, 10.699], [7.54, 3.386, 9.403], [4.502, 2.638, 5.751], [7.608, 0.792, 7.683], [0.862, 3.185, 7.679], [8.03, 2.126, 8.554], [7.404, 7.273, 11.067], [3.715, 8.115, 11.904], [1.442, 6.613, 10.098], [9.959, 5.845, 7.721], [2.048, 3.235, 6.579], [8.143, 5.955, 11.672], [10.395, 0.1, 8.116], [6.858, 6.955, 9.569], [1.39, 3.783, 9.106], [3.802, 5.15, 5.947], [6.051, 1.3, 12.781], [8.076, 0.778, 11.243], [8.996, 0.065, 7.254], [1.427, 6.04, 14.282], [8.784, 4.486, 11.767], [0.916, 9.347, 7.855], [1.978, 2.711, 15.697], [8.845, 3.961, 10.219], [8.315, 8.603, 10.91], [6.688, 1.162, 6.367], [1.975, 8.159, 9.98], [2.917, 7.122, 7.463], [6.21, 7.581, 12.101], [3.568, 10.178, 19.647], [4.68, 2.124, 16.032], [5.036, 5.161, 16.204], [6.492, 0.297, 23.618], [3.291, 6.077, 15.814], [1.57, 6.291, 16.917], [8.422, 6.074, 21.978], [9.303, 1.985, 18.669], [0.988, 9.076, 17.145], [9.686, 4.033, 21.236], [7.933, 4.835, 14.522], [7.702, 2.179, 17.469], [9.823, 7.812, 18.098], [1.633, 1.515, 16.698], [4.473, 8.96, 15.421], [5.18, 6.689, 18.96], [-0.033, 2.403, 20.265], [5.02, 5.874, 22.487], [1.061, 3.746, 18.931], [5.286, 2.403, 20.748], [8.414, 10.077, 14.011], [3.332, 9.465, 22.446], [2.699, 8.67, 18.434], [10.101, 5.969, 20.723], [7.359, 7.652, 21.272], [0.597, 3.564, 15.426], [3.976, 5.029, 18.823], [7.279, 2.237, 15.374], [6.404, 4.875, 23.462], [3.579, 10.41, 14.108], [0.124, 7.575, 21.742], [5.252, 9.916, 22.427], [1.672, 0.495, 13.282], [6.1, 8.509, 19.57], [7.166, 2.74, 21.528], [5.99, 6.104, 20.713], [3.763, 2.588, 19.362], [3.468, 7.555, 20.009], [1.744, 2.537, 21.362], [8.85, 7.629, 19.908], [2.496, 0.609, 21.19], [5.818, 7.944, 22.598], [6.961, 6.547, 17.93], [5.545, 10.29, 18.82], [2.814, 3.943, 16.401], [6.138, 0.329, 20.81], [4.378, 4.161, 21.464], [0.941, 8.053, 19.378], [3.266, 6.605, 22.99], [2.659, 4.148, 20.247], [6.009, 1.855, 18.783], [0.152, 0.477, 17.639], [8.301, 9.331, 21.889], [9.645, 0.865, 21.333], [9.103, 8.809, 16.335], [8.657, 2.461, 23.567], [1.097, 0.789, 19.437], [1.593, 5.7, 20.955], [4.212, 1.351, 22.014], [0.279, 4.739, 17.284], [2.233, 4.279, 12.631], [7.934, 0.99, 22.448], [9.762, 7.714, 13.804], [9.963, 9.364, 20.703], [8.058, 4.116, 22.663], [9.884, 5.779, 18.738], [3.994, 7.356, 17.328], [2.634, 8.077, 15.329], [2.216, 7.733, 21.745], [1.211, 9.664, 21.494], [4.644, 3.466, 17.57], [0.622, 7.68, 15.368], [7.354, 5.611, 16.202], [7.569, 9.725, 15.741], [6.491, 8.193, 15.745], [4.576, 3.232, 13.267], [4.593, 7.089, 14.204], [4.506, 5.559, 12.066], [9.135, 2.723, 14.638], [9.427, 9.738, 18.768], [4.252, 9.789, 17.265], [9.3, 1.121, 16.232], [2.608, 2.079, 14.32], [4.746, 1.52, 14.281], [8.95, 3.845, 16.745], [9.685, 6.425, 16.372]]}, "run_times": ["melt and quench of 2 cells with the learned potential PET-MAD, 64 runs (158 atoms): 1,996 to 6,061 s each on 4 vCPUs (AMD EPYC, Intel Xeon).", "r²SCAN relaxation, 128 runs (158 atoms): 222 to 3,724 s each on 16 vCPUs (AMD EPYC, Intel Xeon).", "HSE06 single point, 4 runs (158 atoms): 370 to 707 s each on 16 vCPUs (AMD EPYC, Intel Xeon)."]}